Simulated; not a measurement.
{"material": "amorphous Al₆₇Y₃₃ oxynitride with 28% N", "family": "silicate glasses and oxynitrides", "design": {"base": "Al", "second": "Y", "second_percent": 33, "third": null, "third_percent": 0, "fourth": null, "fourth_percent": 0, "nitrogen": 28}, "nominal_atomic_percent": {"Al": 28.93, "N": 15.91, "O": 40.91, "Y": 14.25}, "method": "One cell of this glass, which learned potentials quenched from the melt and DFT then relaxed. One cell's values scatter about the glass's. Springs kept the hot anions from pairing. So fast a quench leaves more disorder than a real glass has, and the composition may really crystallise or unmix. VASP then calculated the cells in r²SCAN+rVV10 at one k-point, without spin. A cell counts as relaxed if no force is over 0.15 eV/Å. A learned potential proposes how the ions follow a strain or a field, and directions in which it slides are pinned. That can leave one cell's modulus a fifth too high. The moduli are Voigt's averages, an upper bound. Neighbours are counted within 1.32 times the cation's usual distance to its three nearest anions, and their means are over the cations. The mean bond length averages each kind of bond's median. The formation energy is from the elements' crystals and molecules, whose runs had their own cutoff and k-meshes, with no correction. The electrons' responses are plain r²SCAN's. The spectrum is of independent electrons on a finer mesh, with the empty bands raised by HSE06's shift. Tauc's line is fitted where α is 30,000 to 200,000 per cm, and no gap is given where it ends well below the cells' lowest transitions. The index is at 633 nm, from ε∞ in a finite field, with that spectrum's dispersion.", "check_against_measurements": {"summary": "Against measurements on dense films and bulk glasses of oxides and oxynitrides, this method's mean error, and its root-mean-square error in a change, were: density 1% low and 5% (45 cases); Young's modulus 18% low and 21% (29 cases); index 1% high and 3% (34 cases); dielectric constant κ 3% low and 37% (76 cases); Tauc gap 13% low and 23% (31 cases, and 1 with no value). Over amorphous materials of all sorts, they were 1% high and 2% for 50 bond lengths, and 1% high and 13% for 53 coordination numbers. No formation energy or thermal conductivity was compared.", "properties": {"density": {"bar": "met", "least_change_taken_as_resolved": "12%"}, "Young's modulus": {"bar": "missed, with an error in a change of 21% (23% among films), against a bar of 11% and 64% for predicting no change", "least_change_taken_as_resolved": "26%"}, "refractive index": {"bar": "missed, with an error in a change of 4.1% among films, against a bar of 3.5% and 19% for predicting no change", "least_change_taken_as_resolved": "7%"}, "dielectric constant κ": {"bar": "missed, with an error in a change of 37% (45% among films), against a bar of 15% and 90% for predicting no change", "least_change_taken_as_resolved": "45%"}, "Tauc gap": {"bar": "missed, with an error in a change of 23%, against a bar of 9% and 39% for predicting no change", "least_change_taken_as_resolved": "26%"}, "mean bond length": {"bar": "missed, with an error in a change of 2.7% among films, against a bar of 2% and 22% for predicting no change", "least_change_taken_as_resolved": "4%"}, "mean coordination number": {"bar": "missed, with an error in a change of 13% (15% among films), against a bar of 10% and 69% for predicting no change", "least_change_taken_as_resolved": "17%"}}}, "atoms_in_the_cell": {"Al": 28, "N": 16, "O": 39, "Y": 14}, "density_g_per_cm3": 3.908, "youngs_modulus_gpa": 127.572, "mean_coordination": 4.857, "mean_bond_length_angstrom": 2.047, "formation_energy_ev_per_atom": -2.813, "bulk_modulus_gpa": 115.132, "shear_modulus_gpa": 48.494, "failures": [], "structure_from_the_learned_potential": {"cubic_cell_side_angstrom": 10.67, "positions_angstrom": {"Al": [[3.719, 0.654, 5.644], [0.341, 5.925, 3.581], [1.714, 7.363, 1.377], [9.086, 6.95, 5.895], [4.012, 9.471, 0.614], [7.51, 4.387, 7.195], [1.18, 5.137, 10.014], [0.827, 0.807, 5.496], [2.14, 9.471, 7.269], [0.162, 8.996, 4.808], [7.996, 7.605, 8.4], [6.295, 5.96, 4.672], [4.864, 1.712, 8.119], [7.701, 2.045, 8.786], [1.751, 1.454, 8.499], [2.98, 4.213, 8.197], [8.721, 10.073, 6.893], [4.64, 3.71, 5.7], [1.365, 2.884, 4.057], [10.292, 0.54, 9.324], [3.179, 7.159, 9.088], [9.426, 6.439, 1.097], [9.947, 9.364, 1.626], [6.738, 1.529, 5.71], [5.429, 6.193, 7.481], [6.783, 5.349, 1.95], [5.118, 9.387, 8.322], [4.733, 7.525, 2.251]], "N": [[3.315, 2.438, 8.826], [1.227, 4.91, 8.181], [5.105, 5.935, 1.293], [1.185, 10.291, 8.641], [10.659, 7.18, 4.903], [1.693, 9.708, 5.504], [10.65, 7.798, 1.201], [2.437, 1.456, 4.545], [0.439, 2.154, 9.751], [8.736, 0.561, 8.312], [9.195, 8.261, 7.265], [5.013, 7.089, 3.978], [4.197, 5.666, 8.751], [4.991, 1.905, 6.228], [3.125, 8.391, 1.797], [5.934, 4.964, 6.207]], "O": [[4.379, 3.645, 3.969], [4.512, 10.387, 4.292], [7.492, 7.226, 5.176], [1.787, 6.138, 2.631], [5.56, 0.32, 8.996], [9.656, 5.359, 2.664], [10.488, 2.079, 4.604], [9.828, 10.369, 5.48], [5.154, 7.945, 7.124], [6.734, 8.739, 9.007], [7.221, 4.445, 0.504], [0.829, 4.531, 4.677], [3.989, 8.695, 9.612], [3.188, 4.388, 6.423], [2.578, 4.386, 0.097], [7.89, 2.8, 6.205], [5.649, 8.868, 1.085], [2.141, 7.739, 7.733], [7.75, 6.794, 1.607], [8.338, 9.96, 2.002], [3.504, 0.363, 1.35], [7.186, 10.471, 6.011], [10.275, 5.206, 0.075], [7.002, 4.776, 3.563], [9.88, 10.073, 10.626], [7.692, 1.724, 10.533], [4.481, 2.923, 1.289], [0.189, 9.859, 3.121], [3.799, 10.248, 7.16], [9.008, 5.174, 6.339], [1.844, 6.888, 10.257], [1.043, 1.806, 6.935], [1.761, 3.116, 2.386], [7.043, 6.093, 8.302], [6.889, 1.6, 3.941], [8.758, 7.399, 9.975], [8.55, 3.625, 8.615], [9.094, 2.505, 2.402], [6.143, 2.918, 8.52]], "Y": [[6.471, 7.088, 10.554], [10.338, 3.43, 7.459], [1.707, 6.032, 6.273], [8.86, 0.702, 3.525], [7.483, 10.302, 10.573], [2.381, 2.234, 0.531], [4.886, 1.748, 3.051], [2.515, 10.055, 3.269], [9.174, 3.278, 0.413], [5.815, 8.775, 5.175], [0.096, 8.27, 9.44], [8.888, 3.815, 4.122], [3.434, 4.726, 2.348], [5.204, 4.036, 10.289]]}}, "structure_relaxed_by_dft": {"cubic_cell_side_angstrom": 10.656, "positions_angstrom": {"Al": [[3.713, 0.647, 5.637], [0.33, 5.908, 3.562], [1.711, 7.348, 1.374], [9.073, 6.938, 5.885], [4.008, 9.461, 0.611], [7.499, 4.382, 7.198], [1.176, 5.138, 10.004], [0.833, 0.803, 5.482], [2.14, 9.455, 7.264], [0.158, 8.981, 4.81], [7.995, 7.587, 8.391], [6.284, 5.959, 4.669], [4.861, 1.709, 8.103], [7.696, 2.043, 8.785], [1.753, 1.45, 8.485], [2.978, 4.216, 8.194], [8.716, 10.063, 6.894], [4.631, 3.709, 5.694], [1.359, 2.867, 4.039], [10.287, 0.543, 9.323], [3.176, 7.147, 9.082], [9.403, 6.442, 1.074], [9.927, 9.351, 1.627], [6.734, 1.531, 5.704], [5.419, 6.181, 7.469], [6.778, 5.357, 1.952], [5.121, 9.372, 8.31], [4.725, 7.518, 2.251]], "N": [[3.315, 2.435, 8.802], [1.222, 4.915, 8.172], [5.097, 5.931, 1.288], [1.191, 10.278, 8.641], [10.63, 7.167, 4.879], [1.693, 9.689, 5.501], [10.639, 7.791, 1.201], [2.438, 1.447, 4.532], [0.437, 2.165, 9.72], [8.732, 0.566, 8.313], [9.199, 8.249, 7.256], [4.995, 7.084, 3.98], [4.195, 5.658, 8.742], [4.983, 1.905, 6.209], [3.122, 8.376, 1.785], [5.933, 4.952, 6.197]], "O": [[4.369, 3.658, 3.966], [4.504, 10.367, 4.285], [7.481, 7.222, 5.172], [1.78, 6.125, 2.625], [5.561, 0.321, 8.979], [9.639, 5.335, 2.635], [10.473, 2.068, 4.599], [9.82, 10.358, 5.483], [5.151, 7.932, 7.118], [6.736, 8.725, 8.982], [7.221, 4.45, 0.511], [0.819, 4.517, 4.665], [3.998, 8.677, 9.598], [3.184, 4.393, 6.416], [2.576, 4.379, 0.088], [7.886, 2.801, 6.193], [5.642, 8.869, 1.087], [2.132, 7.728, 7.729], [7.738, 6.803, 1.612], [8.316, 9.94, 1.999], [3.491, 0.362, 1.339], [7.183, 10.461, 6.008], [10.258, 5.206, 0.06], [7.0, 4.786, 3.562], [9.88, 10.073, 10.627], [7.677, 1.727, 10.529], [4.477, 2.916, 1.284], [0.184, 9.851, 3.119], [3.8, 10.233, 7.149], [8.998, 5.174, 6.345], [1.849, 6.875, 10.251], [1.043, 1.793, 6.927], [1.744, 3.103, 2.368], [7.036, 6.078, 8.291], [6.868, 1.596, 3.939], [8.747, 7.388, 9.97], [8.538, 3.625, 8.614], [9.071, 2.49, 2.413], [6.144, 2.917, 8.489]], "Y": [[6.458, 7.088, 10.54], [10.325, 3.417, 7.457], [1.687, 6.023, 6.261], [8.841, 0.688, 3.533], [7.476, 10.289, 10.552], [2.376, 2.225, 0.518], [4.855, 1.752, 3.061], [2.51, 10.023, 3.266], [9.17, 3.282, 0.434], [5.803, 8.772, 5.167], [0.111, 8.26, 9.426], [8.876, 3.804, 4.127], [3.418, 4.711, 2.328], [5.215, 4.031, 10.283]]}}, "run_times": ["melt and quench on the learned potential PET-MAD-S 1.6 (with VASP's single points, to correct its pressure), 6 runs (97 to 102 atoms): 3,048 to 6,512 s each on 4 vCPUs (AMD EPYC, Intel Xeon).", "r²SCAN+rVV10 relaxation in VASP, 6 runs (97 to 102 atoms): 295 to 757 s each on 16 vCPUs (AMD EPYC, Intel Xeon).", "r²SCAN response to a field in VASP, 4 runs (97 to 102 atoms): 744 to 1,885 s each on 16 vCPUs (AMD EPYC, Intel Xeon).", "r²SCAN+rVV10 force constants in VASP, 4 runs (97 to 102 atoms): 462 to 822 s each on 16 vCPUs (AMD EPYC).", "r²SCAN+rVV10 elastic constants in VASP, 6 runs (97 to 102 atoms): 652 to 1,223 s each on 16 vCPUs (AMD EPYC, Intel Xeon).", "HSE06 levels in VASP, 4 runs (97 to 102 atoms): 163 to 213 s each on 16 vCPUs (AMD EPYC).", "r²SCAN optical spectrum in VASP, 4 runs (97 to 102 atoms): 472 to 924 s each on 16 vCPUs (AMD EPYC, Intel Xeon)."]}